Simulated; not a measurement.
{"formula": "S", "space_group": "Cc", "property": "band gap", "method": {"name": "HSE06, without phonons or spin–orbit coupling, but for the values that name the coupling", "program": "dft", "known_error": "In our tests on 150 semiconductors to which it gave 1 to 4 eV, HSE06 missed the measured gap by 0.3 eV on average, and was up to about 1 eV too narrow in ionic ones."}, "notes": ["HSE06's band edges were sought on its k-mesh, at points where the ground state's bands lie at or near their edges, and where its own levels pointed to a narrower gap. So a place that symmetry doesn't fix is usually taken from those bands, and is only rough.", "Coordinates of k are in the reciprocal axes of the conventional cell.", "The remaining notes are on the crystal's structure and ground state.", "Another structure of this formula, a measured one (COD 9011362) in space group Fddd, made of separate S₈ molecules, lies 84 meV per atom below the crystal."], "values": {"band_gap_eV": 2.91, "gap_type": "indirect", "valence_top_at": "Γ", "conduction_bottom_at": "near k = (0.46, 0, −0.47)", "least_direct_gap_eV": 3.26, "least_direct_gap_at": "Γ", "band_gap_with_spin_orbit_eV": 2.91}, "measured": ["Measured on S (Fddd): band gap 2.6 eV (300 K).", "Measured on S (native sulfur, Fddd): band gap 2.6 eV (approximate)."], "structure": {"cell": {"a": 7.655, "b": 14.708, "c": 5.772, "beta": 113.18}, "sites": [["S", "4a", 0, 0.0422, 0], ["S", "4a", 0.1168, 0.3323, 0.4725], ["S", "4a", 0.2106, 0.2004, 0.5088], ["S", "4a", 0.3294, 0.1707, 0.8895], ["S", "4a", 0.3532, 0.4411, 0.1334]], "relaxed_in": "r²SCAN+rVV10", "starting_structure": "a calculated one from the Open Quantum Materials Database"}, "ground_state": {"method": "r²SCAN+rVV10", "program": "dft", "energy_above_hull_meV_per_atom": 84, "band_gap_eV": 2.14, "magnetic_order": "none"}, "notes_on_the_results": {"notes": ["Spin–orbit coupling doesn't change the gap in r²SCAN on this structure, and so is taken not to change HSE06's."]}, "run_times": {"this_property": ["HSE06 single point with band energies (10 atoms, 36 k-points, bands at 6 k-points): 14 s on 16 vCPUs (AMD EPYC).", "r²SCAN single point, 2 runs (10 atoms): 7 s (36 k-points) and 14 s (144 k-points) on 4 vCPUs (Intel Xeon).", "r²SCAN single point with band energies (10 atoms, 36 k-points, bands at 99 k-points): 10 s on 16 vCPUs (AMD EPYC).", "r²SCAN single point with band energies (10 atoms, 36 k-points, bands at 38 k-points): 15 s on 4 vCPUs (Intel Xeon).", "r²SCAN+SOC single point with band energies (10 atoms, 36 k-points, with a search for the band edges over many further k-points): 22 s on 16 vCPUs (AMD EPYC).", "Together these used 15 vCPU-minutes.", "Of these, the runs added for a study of the band edges with spin–orbit coupling (methods run: r²SCAN, r²SCAN+SOC) used 11 vCPU-minutes.", "A calculation may also rest on runs that weren't added for it."]}}